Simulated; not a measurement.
{"property": "capture of carriers at a defect's level", "host": "4H-SiC", "formula": "SiC", "space_group": "P6_3mc", "defect": "Nb on a site of Si", "symbol": "Nb_Si", "level": "(0/-1)", "lies_on": "the quasi-cubic site of Si", "series": ["Capture at the levels of Nb_Si in 4H-SiC", "Capture at the (0/-1) level of Nb_Si in 4H-SiC, alone and with a neighbouring defect", "Capture at the (0/-1) level of defects on a site of Si in 4H-SiC", "Capture at the (0/-1) level of Nb on a group-IV site, in several hosts"], "method": "Every value is calculated by DFT, and not measured, in our plane-wave PAW DFT code. Each is under its method's name: the screened hybrid HSE06; DD-r²SCAN, which is r²SCAN with a share of 1/ε∞ = 0.151 of unscreened exact exchange; the middle-range hybrid HISS; or plain r²SCAN, whose gap is too narrow. The cell has 160 sites, on r²SCAN's lattice, with a shifted 2×2×2 k-mesh and smooth cutoffs centred on 390 eV (HSE06, DD-r²SCAN, HISS and r²SCAN). Each charge's start came from a search of many sites, shapes and spins in r²SCAN and HSE06. HSE06 relaxed those starts. To find two states that a downhill path joins, one charge's structure is then given the other charge and relaxed. Each method relaxed both states at those spins, and followed each along the line through the minima, with closed shells kept unpolarised. Lower electronic states were searched for at both minima's structures, and not at the other points. The points take a looser SCF tolerance than the default, which moved a test's energy by under 0.2 meV. Where the carrier leaves its orbital on the defect, the difference of the two curves is extended as a straight line. Levels have Kumagai and Oba's correction (Phys. Rev. B 89, 195205), and count from that method's own band edges. The ions beyond the cell are added, as a second vibration that a point charge displaces, to the relaxation energies, Huang–Rhys factors, light, barriers and cross-sections. Cross-sections follow Alkauskas, Yan and Van de Walle (Phys. Rev. B 90, 075202), on each method's anharmonic curves. All take HSE06's electron–phonon coupling with the bands within 26 meV of the edge, uncorrected for the cell's charge, and a point charge's Sommerfeld factor at HSE06's harmonic mean mass. That analysis is by our own code. There is no spin–orbit coupling, dispersion term, vibrational entropy or narrowing of the gap by vibrations.", "lab_check": {"result": "This kind missed most of the marks that were set before it was compared with measurements. Only its levels passed. The figures are HSE06's, mostly for Si, Ge and GaN, and no gate oxide or silicon nitride was checked.", "levels": "Passed in HSE06 and DD-r²SCAN, and missed in the other two. 55 of 57 were found, and missed by 0.13 eV on average (10% of the gap), and by up to 0.67. DD-r²SCAN's missed by 0.13, HISS's by 0.18 and r²SCAN's by 0.28. Differences within a host missed by 0.14 eV, which is 90% of their mean size, though those over 0.2 eV had the right sign in 93% of pairs. The only three in oxides (Ga₂O₃ and ZnO) were all about 0.4 eV too shallow (34 to 71% of their depth). HSE06's gaps of GaN and AlN are 8% too narrow, and the other hybrids' 5 to 16% too wide. Oxides' gaps may be further off.", "relaxation_energies": "Missed. 20 were too large by 0.17 eV on average (53% of the measured mean), as an offset and not a factor, and the other hybrids' were larger still. In GaN about 0.07 eV of that comes from how the measured ones are defined. Changes within a host were good to 28%, and those over 0.1 eV had the right sign in 96% of pairs. Ten phonon energies were 37% too low, largely as they leave out the ions beyond the cell.", "light": "Missed. All 16 energies were too low, by 0.45 eV on average (17%; DD-r²SCAN's missed by 12% and HISS's by 11%) and by up to 1.3 in ZnO, though changes over 0.2 eV within a host all had the right sign. Ten widths in GaN were within 11% on average, but their order was unreliable.", "cross_sections": "Missed badly. 30 of 44 got a value. The 16 that release under three times their relaxation energy were off by a median factor of 10, and by up to 10⁵. The other 14 were off by a median factor of about 6,000, and by up to 10¹⁰ or more, nearly all too low, as were all 7 at attractive centres.", "barriers": "Missed. The cross-sections' own had a value for only 11, which missed by 0.02 eV on average, or as much as their size. Of the 16 classical barriers on the curves, 8 were under 0.1 eV, and the rest were 0.12 to 2.3 eV. So a high barrier or a small cross-section here doesn't show that the real capture is slow."}, "known_error": "A random sample, of 69 levels of 25 defects, was repeated in HSE06 in a cell about twice as large, at one k-point. In gaps over 2 eV the levels moved by 0.3% of the gap on average, the relaxation energies by 1.5% of their mean and the barriers by 5% of theirs. In narrower gaps those were 1.3%, 7% and 27%, the last mostly in a few cases. Cross-sections typically moved under twofold, but at worst by over 10⁵ (in Ge). By the later, fuller set of those repeats, about one in nine distances between the minima, and one in seven Huang–Rhys factors, moved by 10% or more. Searching 26 crossings in all coordinates changed their barriers by about 20% of their mean, and lowered 5 by over 0.1 eV. In a small cell, VASP's HSE06 repeated 172 sums of the two relaxation energies to 0.3% of their mean in the wider gaps, and to 0.5% in the narrower. In one more it ended in another electronic state, and was 55% higher. A barrier that rests on an extended curve is rough. Searching 47 defects again, with three times the random moves, found a state that was over 0.1 eV lower at 5 of their 154 stable charges (3%), all in oxides.", "definitions": "Q is the mass-weighted distance along the straight line from the higher charge's minimum (x = 0) to the lower's (x = 1). A charge's relaxation energy is its energy at the other's structure above its own minimum. Its phonon energy is from the cell's curvature along Q about that minimum, and its Huang–Rhys factor counts the phonons in its relaxation. A barrier on the curves is the least classical energy at which the two states meet, with the carrier at its band's edge. Tunnelling or a crossing off the line can make a real activation energy far lower, and a repulsive centre's field adds to it. Marcus's is (released − λ)²/4λ, for the mean relaxation energy λ, where the two are within twofold. A capture is inverted if it releases more than the final charge's relaxation energy. Light's energies are vertical ones, between the level and that band's edge. They're given where they lie in the gap and both charges keep the carrier on the defect, and don't show that it glows. A width is at half height, for a Gaussian. It takes one vibration along the line for all those in the cell, and so is narrower than they would give wherever soft and stiff ones both take part. A cross-section is for direct capture by many phonons alone, into one final structure, and is the coefficient over √(3kT/m), with the density-of-states mass. It leaves out capture through excited or hydrogen-like states, other vibrations, Auger capture and light, so a real one can be far larger. The carrier is taken to be in its band, though many oxides trap holes by themselves. A host's atom between the sites, with an empty site beside it, has sometimes just swung aside by about 1 Å, with its bonds whole. A small v is a vacancy.", "band_gap_eV": {"HSE06": 3.14, "DD-r²SCAN": 3.5, "HISS": 3.68, "r²SCAN": 2.61}, "level_above_valence_band_eV": {"HSE06": 2.82, "DD-r²SCAN": 2.94, "HISS": 3.13, "r²SCAN": 2.42}, "distance_between_the_minima_u½Å": {"HSE06": 1.43, "DD-r²SCAN": 1.29, "HISS": 1.29, "r²SCAN": 1.35}, "longest_move_of_an_atom_Å": {"HSE06": 0.13, "DD-r²SCAN": 0.12, "HISS": 0.11, "r²SCAN": 0.12}, "part_of_each_relaxation_energy_from_ions_beyond_the_cell_eV": 0.09, "states": [{"charge": 0, "net_spin_μB": 1, "structure_in_HSE06": "One Nb lies on a 4-fold site of Si, with 4 C at 2.03 to 2.12 Å.", "relaxation_energy_eV": {"HSE06": 0.37, "DD-r²SCAN": 0.37, "HISS": 0.4, "r²SCAN": 0.34}, "phonon_energy_meV": {"HSE06": 34, "DD-r²SCAN": 38, "HISS": 40, "r²SCAN": 34}, "Huang_Rhys_factor": {"HSE06": 8.9, "DD-r²SCAN": 8.1, "HISS": 8.5, "r²SCAN": 8.0}}, {"charge": -1, "net_spin_μB": 2, "structure_in_HSE06": "One Nb lies on a 4-fold site of Si, with 5 C at 2.08 to 2.79 Å.", "relaxation_energy_eV": {"HSE06": 0.34, "DD-r²SCAN": 0.34, "HISS": 0.37, "r²SCAN": 0.3}, "phonon_energy_meV": {"HSE06": 33, "DD-r²SCAN": 36, "HISS": 38, "r²SCAN": 32}, "Huang_Rhys_factor": {"HSE06": 8.4, "DD-r²SCAN": 7.7, "HISS": 8.2, "r²SCAN": 7.4}}], "electron_capture": {"reaction": "Nb_Si(0) + e⁻ → Nb_Si(-1)", "centre": "neutral", "energy_released_eV": {"HSE06": 0.32, "DD-r²SCAN": 0.56, "HISS": 0.55, "r²SCAN": 0.19}, "barrier_on_the_curves_eV": {"HSE06": 0.0, "DD-r²SCAN": 0.05, "HISS": 0.03, "r²SCAN": 0.01}, "Marcus's_barrier_eV": {"HSE06": 0.0, "DD-r²SCAN": 0.03, "HISS": 0.02, "r²SCAN": 0.01}, "emitted_light_eV": {"DD-r²SCAN": 0.22, "HISS": 0.18}, "absorbed_light_that_frees_the_carrier_eV": {"HSE06": 0.69, "DD-r²SCAN": 0.93, "HISS": 0.95, "r²SCAN": 0.52}, "no_cross_section": "No usable electron–phonon coupling was obtained."}, "hole_capture": {"reaction": "Nb_Si(-1) + h⁺ → Nb_Si(0)", "centre": "attractive", "energy_released_eV": {"HSE06": 2.82, "DD-r²SCAN": 2.94, "HISS": 3.13, "r²SCAN": 2.42}, "barrier_rests_on_an_extended_curve_in": "HSE06, DD-r²SCAN, HISS and r²SCAN", "barrier_on_the_curves_eV": {"HSE06": "over 2.5", "DD-r²SCAN": "over 2.5", "HISS": "over 2.5", "r²SCAN": "over 2.5"}, "Marcus's_barrier_eV": {"HSE06": "over 2.5", "DD-r²SCAN": "over 2.5", "HISS": "over 2.5", "r²SCAN": "over 2.5"}, "emitted_light_eV": {"HSE06": 2.45, "DD-r²SCAN": 2.57, "HISS": 2.73, "r²SCAN": 2.08}, "its_width_at_0_K_eV": {"HSE06": 0.33, "DD-r²SCAN": 0.34, "HISS": 0.36, "r²SCAN": 0.33}, "absorbed_light_that_frees_the_carrier_eV": {"DD-r²SCAN": 3.28, "HISS": 3.5}, "doubts_on_the_cross_section": "In HSE06 the capture releases over three times its relaxation energy, where one vibration gives far too little, and other routes usually take over. The coupling along the line is very weak, as it is where symmetry forbids it, so other vibrations, or a band just past the edge, may carry the capture. An attractive centre often captures much faster through its hydrogen-like states.", "direct_multiphonon_cross_section_at_300_K_cm²": {"HSE06": "under 1e-24", "DD-r²SCAN": "under 1e-24", "HISS": "under 1e-24", "r²SCAN": "under 1e-24"}, "in_HSE06": {"coupling_eV_per_u½Å": 0.0009, "coupling_taken_at": "Nb_Si(0)", "Sommerfeld_factor_at_300_K": 13.0}}, "agreement_between_methods": {"the_level_lies": {"in the gap's upper half": "HSE06, DD-r²SCAN, HISS and r²SCAN"}, "the_lower_barrier_on_the_curves_is": {"the electron's": "HSE06, DD-r²SCAN, HISS and r²SCAN"}, "the_electron's_capture_is": {"not inverted": "HSE06 and r²SCAN", "inverted": "DD-r²SCAN and HISS"}, "the_hole's_capture_is": {"inverted": "HSE06, DD-r²SCAN, HISS and r²SCAN"}, "range_of_λ_among_the_hybrids_as_percent_of_its_mean": 9}, "atoms_in_HSE06": {"orbital_that_takes_the_carrier": "By Löwdin's projections at x = 0.5 and one k-point, which can make like atoms differ, it has 71% on Nb1 (mostly d), and 3% on the half of the atoms that is furthest from the defect.", "bonds_and_near_distances_that_change_most_Å_from_0_to_-1": ["C5–Nb1 2.936 → 2.786", "C4–Nb1 2.120 → 2.225", "C1–Nb1 2.028 → 2.088", "Si1–C1 1.874 → 1.836", "Si2–C2 1.861 → 1.828", "C3–Si3 1.860 → 1.828"], "columns": "atom | place at x = 0, in Å from the defect's middle | move to x = 1, in Å | moments at x = 0 and 1, in μB | Bader charges likewise", "nearest_atoms": ["Nb1 | 0.00 0.00 0.00 | 0.03 0.02 -0.12 | 0.67 1.23 | 1.84 1.61", "C1 | -1.70 -0.98 -0.52 | -0.04 -0.02 -0.02 | 0.01 0.04 | -2.60 -2.71", "C2 | 1.75 -0.94 -0.54 | 0.05 -0.05 0.00 | 0.02 0.04 | -2.62 -2.70", "C3 | 0.06 1.99 -0.54 | -0.02 0.07 0.00 | 0.02 0.04 | -2.62 -2.70", "C4 | 0.02 0.01 2.12 | 0.01 0.01 -0.02 | 0.02 0.04 | -2.63 -2.71", "C5 | 0.04 0.03 -2.94 | -0.01 0.00 0.03 | 0.00 0.02 | -2.83 -2.84", "Si1 | -1.54 -0.89 -2.39 | -0.02 -0.01 0.02 | 0.01 0.04 | 2.85 2.86", "Si2 | 1.60 -2.66 0.15 | 0.01 -0.01 0.01 | 0.01 0.02 | 2.87 2.87", "Si3 | -1.51 2.72 0.15 | 0.00 0.01 0.01 | 0.01 0.02 | 2.87 2.87"]}, "curves_in_HSE06": {"columns": "x | Q in u½Å | the cell's energy in eV above its own minimum, of Nb_Si(0) | of Nb_Si(-1). Brackets mark a point that the curve leaves out, as one charge's electrons are changing their state there or before it, and a dash one that wasn't obtained.", "points": ["-3.20 | -4.59 | 2.871 | –", "-2.14 | -3.07 | 1.296 | –", "-1.42 | -2.04 | 0.609 | (1.269)", "-0.70 | -1.01 | 0.145 | 0.687", "0.00 | 0.00 | 0.000 | 0.251", "0.25 | 0.36 | 0.018 | 0.143", "0.50 | 0.72 | 0.071 | 0.064", "0.75 | 1.08 | 0.159 | 0.016", "1.00 | 1.43 | 0.280 | 0.000", "1.74 | 2.49 | 0.827 | 0.145", "2.49 | 3.58 | (1.473) | 0.609", "3.25 | 4.66 | – | 1.410", "4.02 | 5.77 | – | 2.611"]}, "host_crystal": {"primitive_cell_Å": ["3.0779 0.0000 0.0000", "-1.5390 2.6655 0.0000", "0.0000 0.0000 10.0772"], "supercell_matrix": [[0, 4, 0], [2, -1, -1], [-5, -2, 0]], "nearest_image_Å": 12.3, "means_over_directions_in_r²SCAN": {"optical_permittivity": 6.64, "static_permittivity": 10.0, "mean_longitudinal_optical_phonon_meV": 121}, "masses_of_one_band_and_valley_in_HSE06": {"electron": {"density_of_states": 0.35, "harmonic_mean": 0.34}, "hole": {"density_of_states": 1.6, "harmonic_mean": 0.68}}}, "run_times": ["HSE06 relaxation and search for lower electronic states in our DFT code, 3 runs (160 atoms): 28 to 58 s each on one H200.", "HSE06 in our DFT code: both charges' relaxations, the points of both curves, and the searches for lower electronic states (160 atoms): 226 s on one H200.", "HSE06 relaxation of the perfect supercell, and band edges in the primitive cell, in our DFT code (160 atoms): 12 s on one H200.", "HSE06 electron–phonon couplings with the band edges in our DFT code (160 atoms): 92 s on one H200.", "DD-r²SCAN in our DFT code: both charges' relaxations, the points of both curves, and the searches for lower electronic states (160 atoms): 235 s on one H200.", "DD-r²SCAN relaxation of the perfect supercell, and band edges in the primitive cell, in our DFT code (160 atoms): 15 s on one H100.", "HISS in our DFT code: both charges' relaxations, the points of both curves, and the searches for lower electronic states (160 atoms): 324 s on one H200.", "HISS relaxation of the perfect supercell, and band edges in the primitive cell, in our DFT code (160 atoms): 33 s on one H200.", "r²SCAN in our DFT code: both charges' relaxations, the points of both curves, and the searches for lower electronic states (160 atoms): 799 s on 32 vCPUs (AMD EPYC).", "r²SCAN relaxation of the perfect supercell, and band edges in the primitive cell, in our DFT code (160 atoms): 17 s on 32 vCPUs (AMD EPYC)."]}